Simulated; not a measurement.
{"property": "binding energies and charge levels of a defect pair", "host": "cuprite Cu₂O", "formula": "Cu2O", "space_group": "Pn-3m", "defect": "N on a site of O next to Na on a site of Cu", "symbol": "N_O–Na_Cu", "method": "The defects' values and the gaps are calculated by DFT, and not measured. The main ones are the hybrid HSE06's, with r²SCAN's beside them where those were obtained. The program is the DFT code, a plane-wave PAW code, at 420 eV, with one mean-value k-point in each supercell. In every functional the cell is held at r²SCAN's lattice, and the host's sites and the distances between them are r²SCAN's. At each charge r²SCAN relaxed many starts in the small cell (sites, bonds made or broken, spins and random moves), and the best of those in the main cell. HSE06 then relaxed the best few at the charges that might be stable, with further starts where a carrier might settle on one atom. Charged cells have Kumagai and Oba's correction (Phys. Rev. B 89, 195205), by our own code, with the static permittivity. Band edges are the perfect crystal's in the same functional, a hybrid's from a coarse mesh plus r²SCAN's change to a fine one, and they aren't shifted to the measured gap. As a check of the size, r²SCAN's lowest structures were relaxed again in the large cell. There is no spin–orbit coupling, dispersion term or vibrational energy. Each run's spin is collinear and fixed. Open shells with no net spin were tried only on dangling bonds in a covalent crystal, or where some moments had turned over by themselves. Holes on separate anions were mostly tried only with parallel spins, so their net spin is undecided.", "known_error": "Against 60 measured levels of pairs, most of them in Si and none a deep one in an oxide, this method's HSE06 missed by 0.09 eV on average and by at most 0.42, so close levels or spins may be in the wrong order, and 14 of the 60 came out metastable or at or beyond a band's edge. Against 18 measured binding energies HSE06 missed by 0.21 eV on average and by at most 0.74, nearly always binding too strongly. Other functionals' values weren't checked against measurements. Levels in wide-gap oxides and nitrides are probably less sure, since they move with the share of exact exchange. The large cell moved about 95% of r²SCAN's levels and bindings by 0.09 eV or less, though it tends to move a layered host's further. Searching 61 defects again, with three times the random moves, found a lower state in HSE06 for 5 of them, by 0.2 to 0.5 eV, and at 7 of 183 stable charges.", "definitions": "The two parts are nearest neighbours of their kinds of site, and an interstitial lies beside its partner or on an atom beside it. A binding energy is the separate parts' energy less the pair's, so it's positive where they attract. At a fixed charge the parts share it in the cheapest way that their counted states allow, which may leave a hole (h⁺) or an electron (e⁻) to the crystal. At a given Fermi level each has its own stable charge, and electrons come and go at that level. A neutral defect is the lowest of its neutral state and its charged ones with their carriers given to the crystal, at the band's edge or self-trapped. Each charge has the lowest sites, shape and spin that were found for it, so a level may join states on unlike sites. Levels are thermodynamic. Stable charges, structures and unlabelled values are HSE06's. A level at or just beyond an edge is of a localised state, and may lie inside the real gap, above all where HSE06's is too narrow. Another functional's values are for the same charges, from its own valence band, and may lie outside its own gap. They're left out where no such state was obtained in it, or its lowest isn't counted. A state isn't counted if a carrier has over 30% of its weight spread on the far half of the atoms, so shallow, hydrogen-like levels are missing, and such a donor or acceptor shows as charged across the gap. Nor is one in which the host breaks down at an extreme charge, by joining its anions with more holes than the parts bring or by further atoms leaving their sites, though most that have a milder charge's shape do count, as do most pairs with v_O at +2. Such states weren't searched in full. A state's energy is its cell's less the perfect cell's, with its electrons exchanged at the valence band's top and no reservoir for its atoms. Its nearest atoms are in Å from its middle. An atom's moment is the spin in its share of the cell, which can be a neighbour's dangling bond's. A small v is a vacancy.", "notes_with_values_in_HSE06_unless_they_name_another_method": [], "band_gap_eV": {"HSE06": 2.03, "r2SCAN": 0.79}, "binding_energies": {"at_fixed_charge": [{"reaction": "N_O(0) + Na_Cu(0) → N_O–Na_Cu(0)", "binding_eV": {"HSE06": -0.33, "r2SCAN": -0.53, "r2SCAN_in_the_large_cell": -0.51}}, {"reaction": "N_O(-1) + Na_Cu(0) → N_O–Na_Cu(-1)", "binding_eV": {"HSE06": -0.89, "r2SCAN": -0.86, "r2SCAN_in_the_large_cell": -0.87}}], "by_fermi_level_in_HSE06": [{"fermi_level": "the valence band's top", "reaction": "N_O(+1) + Na_Cu(0) + e⁻ → N_O–Na_Cu(0)", "binding_eV": {"HSE06": -0.38}}, {"fermi_level": "mid-gap", "reaction": "N_O(-1) + Na_Cu(0) → N_O–Na_Cu(0) + e⁻", "binding_eV": {"HSE06": -0.73}}, {"fermi_level": "the conduction band's bottom", "reaction": "N_O(-1) + Na_Cu(0) → N_O–Na_Cu(-1)", "binding_eV": {"HSE06": -0.89}}], "between_neutral_defects_in_HSE06": {"binding_eV": {"HSE06": -0.33}, "with_their_carriers_in_the_crystal": []}, "further_apart_in_r2SCAN": {"charge": -1, "about": "Some pairings beyond nearest neighbours, on the nearest pair's kinds of site, each relaxed once at its spin, with no search. A negative energy means that it's bound more strongly.", "pairings": [{"sites_apart_Å": 3.52, "energy_above_the_nearest_pair_eV": {"r2SCAN": -0.98}}]}}, "stable_charges_in_HSE06": [0, -1], "charge_transition_levels": [{"transition": "(0/-1)", "above_valence_band_eV": {"HSE06": 1.17, "r2SCAN": 0.58, "r2SCAN_in_the_large_cell": 0.59}, "below_conduction_band_in_HSE06_eV": 0.86}], "parts_alone": {"N_O": {"stable_charges_in_HSE06": [1, 0, -1], "charge_transition_levels": [{"transition": "(+1/0)", "above_valence_band_eV": {"HSE06": 0.04}, "below_conduction_band_in_HSE06_eV": 1.99}, {"transition": "(0/-1)", "above_valence_band_eV": {"HSE06": 0.62, "r2SCAN": 0.25, "r2SCAN_in_the_large_cell": 0.23}, "below_conduction_band_in_HSE06_eV": 1.41}]}, "Na_Cu": {"stable_charges_in_HSE06": [0], "charge_transition_levels": []}}, "states": [{"method": "HSE06", "charge": 1, "stable_for_fermi_levels_eV": null, "net_spin_μB": 0, "structure": "One N lies 0.58 Å from a 4-fold site of O, with 3 Cu at 1.77 to 1.78 Å and 1 Na at 2.25 Å. One Na lies on a 2-fold site of Cu, with 1 O at 2.12 Å and 1 N at 2.25 Å. Those two atoms are 2.25 Å apart.", "energy_eV": {"HSE06": 5321.364}, "of_which_Kumagai_Oba_correction_eV": 0.1}, {"method": "HSE06", "charge": 0, "stable_for_fermi_levels_eV": [0.0, 1.17], "net_spin_μB": 1, "structure": "One N lies 0.56 Å from a 4-fold site of O, with 3 Cu at 1.79 Å and 1 Na at 2.23 Å. One Na lies on a 2-fold site of Cu, with 1 O at 2.12 Å and 1 N at 2.23 Å. Those two atoms are 2.23 Å apart. Its largest moments, in μB, are 0.55 on N and 0.10 on Cu.", "energy_eV": {"HSE06": 5321.019}, "of_which_Kumagai_Oba_correction_eV": 0, "nearest_atoms": ["N 0.64 -0.64 0.65", "Na -0.64 0.64 -0.65", "Cu 1.52 0.64 1.53", "Cu 1.51 -1.52 -0.64", "Cu -0.64 -1.53 1.52", "O -1.86 1.85 -1.88"]}, {"method": "HSE06", "charge": -1, "stable_for_fermi_levels_eV": [1.17, 2.03], "net_spin_μB": 0, "structure": "One N lies 0.37 Å from a 4-fold site of O, with 3 Cu at 1.79 Å and 1 Na at 2.17 Å. One Na lies on a 2-fold site of Cu, with 1 O at 2.12 Å and 1 N at 2.17 Å. Those two atoms are 2.17 Å apart.", "energy_eV": {"HSE06": 5322.191}, "of_which_Kumagai_Oba_correction_eV": 0.256, "nearest_atoms": ["N 0.63 -0.62 0.63", "Na -0.63 0.62 -0.63", "Cu 1.58 0.55 1.59", "Cu 1.57 -1.57 -0.55", "Cu -0.54 -1.58 1.58", "O -1.83 1.83 -1.88"]}], "search": {"charges_tried": [-3, -2, -1, 0, 1, 2, 3, 4, 5], "r2SCAN_relaxations_in_the_small_cell": 352, "r2SCAN_relaxations_in_the_main_cell": 18, "HSE06_relaxations": 4}, "host_crystal": {"lattice": "relaxed in r²SCAN", "primitive_cell_Å": ["4.2457 0.0000 0.0000", "0.0000 4.2457 0.0000", "0.0000 0.0000 4.2457"], "atoms_Å": ["Cu 0.0000 0.0000 0.0000", "Cu 0.0000 2.1228 2.1228", "Cu 2.1228 2.1228 0.0000", "Cu 2.1228 0.0000 2.1228", "O 1.0614 1.0614 1.0614", "O 3.1842 3.1842 3.1842"], "static_permittivity_in_r2SCAN_xx_yy_zz": [9.2, 9.2, 9.2], "supercells": {"small": {"atoms": 72, "nearest_image_Å": 10.4}, "main": {"atoms": 120, "nearest_image_Å": 12.7, "matrix": [[-2, 1, 2], [2, -2, 1], [2, 1, 2]], "k_point": [0.23, -0.23, 0.25]}, "large": {"atoms": 240, "nearest_image_Å": 15.9}}}, "run_times": ["search of many r²SCAN relaxations, four at a time, in the small cell, 11 runs (72 atoms): 648 to 2,253 s each on 16 vCPUs (AMD EPYC).", "r²SCAN relaxation, in the main cell, 20 runs: 57 to 188 s each on 8 vCPUs (AMD EPYC).", "HSE06 band edges, in the primitive cell (6 atoms): 10 s on 32 vCPUs (AMD EPYC).", "r²SCAN band edges, in the primitive cell, 2 runs (6 atoms): 4 to 7 s each on 32 vCPUs (AMD EPYC).", "HSE06 relaxation, in the main cell, 5 runs: 5 to 12 s each on one H100.", "r²SCAN relaxation, in the large cell, 3 runs: 5 to 10 s each on one H100."]}